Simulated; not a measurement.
{"formula": "RbKPaCl6", "space_group": "P-31c", "property": "band gap", "method": {"name": "HSE06, without phonons or spin–orbit coupling", "program": "dft", "known_error": "We have no test on such magnets, and in our tests on four magnetic dioxides of actinides HSE06 missed the measured gap by 0.3 eV on average."}, "notes": ["Spin–orbit coupling, which is left out, splits a partly filled f shell, and may change this gap markedly.", "The remaining notes are on the crystal's structure and ground state.", "Few compounds of Pa have been made, so a missing competing phase is likelier than usual.", "A partly filled 5f shell has several states in r²SCAN, and a calculation can end in one that is up to 0.1 eV per atom above the lowest, with another gap and another ranking of the magnetic orders.", "r²SCAN puts the filled 5f levels of protactinium too high and the empty ones too low, so the real gap may be much wider than r²SCAN's, as it was by 1.5 to 2 eV in our tests of three dioxides.", "r²SCAN+rVV10 can choose the wrong magnetic order, or give one to a crystal that really has none."], "caution": "The crystal's structure or ground state is in some doubt; see the notes after the results.", "values": {"band_gap_eV": 3.48, "gap_type": "direct", "valence_top_at": "Γ", "conduction_bottom_at": "Γ", "least_direct_gap_eV": 3.48, "band_gap_with_spin_orbit_eV": null}, "structure": {"cell": {"a": 7.716, "c": 12.314}, "sites": [["Rb", "2b", 0, 0, 0], ["K", "2c", "1/3", "2/3", 0.25], ["Pa", "2d", "2/3", "1/3", 0.25], ["Cl", "12i", 0.0447, 0.3882, 0.6282]], "relaxed_in": "r²SCAN+rVV10", "starting_structure": "a calculated one from the Alexandria database"}, "ground_state": {"method": "r²SCAN+rVV10", "program": "dft", "energy_above_hull_meV_per_atom": 32, "band_gap_eV": 1.37, "band_gap_with_spin_orbit_eV": 1.09, "magnetic_order": "ferromagnetic", "kind_of_order_is_decided_in_this_method": false}, "notes_on_the_results": {"notes": ["Both edges belong to the majority spin.", "HSE06 with spin–orbit coupling isn't set up here for magnets. The change that the coupling makes in r²SCAN+rVV10 would leave a gap of 3.20 eV, but what it does to this partly filled shell there needn't hold in HSE06.", "The remaining notes are on the crystal's structure and ground state.", "The ground state's moments on protactinium are the spins alone, without the orbital moments that spin–orbit coupling brings. The real moments on protactinium, and their order, may be quite different, or they may vanish.", "The magnetic order is undecided, since the lowest states are too close to rank with confidence. The spins lie 7.6 Å or more apart and hardly couple, so they would be paramagnetic at all but the lowest temperatures."]}, "run_times": {"this_property": ["HSE06 single point with band energies (18 atoms, 18 k-points, bands at 2 k-points, spin-polarised): 5.5 min on 16 vCPUs (Intel Xeon).", "HSE06 single point with band energies (18 atoms, 18 k-points, bands at 2 k-points, spin-polarised): 2.6 min on 32 vCPUs (Intel Xeon).", "PBEsol+U single point, 2 runs (18 atoms, 2×2×2 k-mesh, spin-polarised): 23 to 34 s each on 4 vCPUs (Intel Xeon).", "PBEsol+U search for the lowest filling of the orbitals (18 atoms, 2×2×2 k-mesh, spin-polarised, light settings): 23 s on 4 vCPUs (Intel Xeon).", "Together these used 3.0 vCPU-hours."]}}